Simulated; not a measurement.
{"formula": "ZrRhIrIn", "space_group": "I-4m2", "property": "orbital make-up of the electronic states", "method": {"name": "r²SCAN, with Löwdin's projections of the states", "program": "our DFT code", "known_error": "In our tests on 61 crystals, our DFT code and VASP agreed within 0.05 eV on a centre and 1 point on a share nine times in ten, but another choice of orbitals often changes a share by 10 to 60% of itself, and typically moves a centre by 0.1 eV, or by 0.3 for an early metal's d and 0.7 for a metal's p."}, "notes": ["Our DFT code projects the states on free atoms' orbitals, made orthogonal by Löwdin's method, and our own script averages over energy, so counts and shares are approximate.", "A shell's centre is the mean energy of the middle 80% of its filled states, over all its element's atoms, and its marks are the means around their 10% and 90% points. Its count includes its share of the bonds, so a formally empty shell has one too.", "Energies are from the Fermi level, and states are counted down to −12 eV, or −17 for Zr 4d, In 5s and In 5p. A shell may have gaps between its marks, so its centre is a mean and needn't be a level. Weight in a distant band can pull a mark far out, and the centre too.", "Densities of states are of both spins, and are converged to about 5%, except beside narrow peaks and in dips. Those at the Fermi level are averaged over about 0.1 eV, so beside a steep edge they take in its tail.", "The rest of the states lies in shells that aren't named, such as most elements' outer s, or in no orbital, as between the atoms. Most metals' empty p shells aren't projected on, so their neighbours' counts and shares take in part of that weight.", "These states are calculated without spin–orbit coupling, which would split In 5p and Ir 5d."], "structure": {"cell": {"a": 4.355, "c": 7.164}, "sites": [["Zr", "2a", 0, 0, 0], ["Rh", "2c", 0, 0.5, 0.25], ["Ir", "2d", 0, 0.5, 0.75], ["In", "2b", 0, 0, 0.5]], "relaxed_in": "r²SCAN", "starting_structure": "a calculated one from the Open Quantum Materials Database"}, "values": {"filled_shells": {"Zr 4d": {"electrons_per_atom": 2.9, "centre_eV": -3.17, "lower_mark_eV": -5.8, "upper_mark_eV": -1.0}, "Rh 4d": {"electrons_per_atom": 8.4, "centre_eV": -2.75, "lower_mark_eV": -4.5, "upper_mark_eV": -1.4}, "Ir 5d": {"electrons_per_atom": 8.0, "centre_eV": -2.97, "lower_mark_eV": -4.6, "upper_mark_eV": -1.5}, "In 5s": {"electrons_per_atom": 1.1, "centre_eV": -6.85, "lower_mark_eV": -8.4, "upper_mark_eV": -1.9}, "In 5p": {"electrons_per_atom": 2.3, "centre_eV": -3.72, "lower_mark_eV": -5.9, "upper_mark_eV": -0.9}}, "states_at_the_fermi_level_per_eV_per_atom": 0.25, "mean_states_per_eV_per_atom_in_ranges_from_the_fermi_level": {"−1.5 to 0 eV": 0.5, "−0.3 to 0 eV": 0.26, "0 to 0.3 eV": 0.26, "0 to 1.5 eV": 0.53}, "shares_at_the_fermi_level_percent": {"Zr 4d": 28, "Rh 4d": 24, "Ir 5d": 19, "In 5p": 18, "In 5s": 2, "the rest": 9}, "states_at_the_fermi_level_per_eV_per_atom_of_its_element": {"Zr 4d": 0.28, "Rh 4d": 0.24, "Ir 5d": 0.19, "In 5s": 0.019, "In 5p": 0.17}}, "ground_state": {"method": "r²SCAN", "program": "our DFT code", "energy_above_hull_meV_per_atom": 0, "magnetic_order": "none"}, "notes_on_the_results": {"notes": ["Within 1.5 eV of the Fermi level the density of states, per eV and atom and averaged over about 0.1 eV, is highest (1.20) at the lower end of that range. Within 1.5 eV of the Fermi level it is lowest (0.24) at +0.05 eV."]}, "run_times": {"this_property": ["Our DFT code, r²SCAN single point with density of states (4 atoms, 10×10×10 k-mesh, 18×18×18 k-mesh for the density of states): 46 s on 4 vCPUs (AMD EPYC)."]}}